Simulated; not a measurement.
{"formula": "Ca2CuZn2As3", "space_group": "P6_3/mmc", "property": "elastic stiffness", "method": {"name": "r²SCAN, from the stresses under strains of about 1% with the atoms relaxed, at 0 K", "program": "dft", "known_error": "In our tests of r²SCAN on semiconductors and insulators without moments, the bulk modulus was typically 6% from the measured one (167 crystals), and the shear modulus 4%, mostly too high (57). The strained cells have tetrahedra with Blöchl's correction."}, "notes": ["The constants are the independent ones, in Voigt's notation, with x along a and y in the plane of a and b.", "The first three moduli are a polycrystal's, as Hill's means of Reuss's and Voigt's bounds, and they give the sound speeds and the Debye temperature. The hydrostatic bulk modulus is a single crystal's, in the limit of zero pressure. The minimum conductivity is Cahill's estimate of what vibrations alone would carry in the same solid fully disordered, at high temperature, and isn't the crystal's.", "An elastically stable crystal can still have unstable vibrations."], "caution": "The crystal's structure or ground state is in some doubt; see the notes after the results.", "structure": {"cell": {"a": 4.153, "c": 21.88}, "sites": [["Ca", "4e", 0, 0, 0.1595], ["Cu", "2c", "1/3", "2/3", 0.25], ["Zn", "4f", "1/3", "2/3", 0.542], ["As", "2d", "1/3", "2/3", 0.75], ["As", "4f", "1/3", "2/3", 0.0766]], "relaxed_in": "r²SCAN", "starting_structure": "a calculated one, made by putting other elements into a structure from the Materials Project or the Crystallography Open Database and relaxing it with the learned potential PET-OMat"}, "values": {"bulk_modulus_GPa": 67.6, "shear_modulus_GPa": 43.6, "young_modulus_GPa": 108, "poisson_ratio": 0.23, "elastically_stable": true, "elastic_constants_GPa": {"C11": 153, "C12": 42.0, "C13": 31.0, "C33": 107, "C44": 33.2}, "density_g_per_cm3": 5.07, "hydrostatic_bulk_modulus_GPa": 66.3, "bulk_modulus_bounds_GPa": [66.3, 68.9], "shear_modulus_bounds_GPa": [42.3, 44.9], "universal_anisotropy_index": 0.36, "bulk_over_shear_modulus": 1.55, "young_moduli_along_x_y_z_GPa": [136, 136, 96.6], "linear_compressibilities_along_x_y_z_per_TPa": [4.01, 4.01, 7.06], "longitudinal_sound_speed_km_per_s": 4.98, "transverse_sound_speed_km_per_s": 2.93, "mean_sound_speed_km_per_s": 3.25, "debye_temperature_K": 354, "minimum_lattice_thermal_conductivity_W_per_m_K": 0.81}, "ground_state": {"method": "r²SCAN", "program": "dft", "energy_above_hull_meV_per_atom": 0, "magnetic_order": "none"}, "notes_on_the_results": {"notes": ["The remaining notes are on the crystal's structure and ground state.", "In r²SCAN, a gap as narrow as this crystal's is often half the real one, or less."]}, "run_times": {"this_property": ["r²SCAN relaxation in a fixed cell for the elastic constants, 4 runs (16 atoms, 1,024 k-points): from 28 s to 77 s (both of those: 4 steps) on 16 vCPUs (AMD EPYC), summing to 3.4 min."]}}